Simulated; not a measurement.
{"material": "amorphous SiO₂/largely crystalline HfO₂ with an oxide layer of 75% Be and 25% Th", "family": "dipole layers between amorphous silica and largely crystalline hafnia", "design": {"dopant": "Be", "codopant": "Th", "share": 25}, "added_cations_1e14_per_cm2": {"Be": 5.44, "Th": 1.81}, "method": "Learned potentials made this structure. NEP89 quenched the two films, and PET-MAD relaxed them, and then, with every mass set to 25 u, melted the middle of the stack at 5000 K, held it at 3200 K for 4.5 ps, cooled it to 1400 K in 9 ps and then to 100 K, and relaxed it. r²SCAN at 500 eV (PAW, Γ point, dipole correction) then relaxed it for up to 12 steps, towards 0.12 eV/Å. Atoms tagged 0 stayed where the potentials put them, and those tagged 2 moved as one body. The undoped stacks' and crystalline oxides' values were calculated beforehand in the DFT code, with the same PAW files. A threshold shift is the vacuum step of a blank, which is the same stack with a layer of HfO₂, less this stack's.", "check_against_measurements": "This method missed its check: for six elements, differences between mean shifts were 0.32 V off, where 0.25 was allowed and predicting no change gives 0.44. That supports a large change's direction, and not its size. The other quantities are unchecked. No measured shift was compared for Be. No measured shift was compared for Th.", "limits": "There is no silicon channel, gate metal or fixed charge, and the layer was put at the interface by hand. The potentials have no explicit long-range electrostatics. PET-MAD's energies favour large dipoles more than r²SCAN's do, so it probably exaggerates differences between layers. The slab's free faces can set its gap. The melt's height is fixed by an assumed volume for each oxide, which the added thickness mostly repeats.", "note": "This is one small glass. Its step scatters from glass to glass by 0.6 to 1.2 V, depending on the layer, so only the mean of many is a prediction. A state's shares are as the DFT code divides it among the atoms, and another division would give other shares.", "zero_of_the_shifts": "The blank only adds HfO₂ to HfO₂, which should shift nothing, yet its vacuum step lies 0.26 ± 0.05 V from that of the stack with no layer, for an unknown cause. So the zero of these shifts is unsure by about that much, and those from the blank were mostly more negative than the measured ones. This layer's mean shift is negative from the blank and positive from the stack with no layer, so the calculation doesn't show which way it moves a threshold.", "threshold_shift_of_all_cells_V": {"mean": -0.109, "standard_error": 0.065, "cells": 127, "mean_from_the_stack_with_no_layer": 0.157}, "r2SCAN": {"vacuum_step_hafnia_less_silica_eV": -1.675, "slab_gap_eV": 4.234, "highest_filled_state_shares": {"O": 0.95, "Si": 0.03, "Hf": 0.02, "Be": 0.0, "Th": 0.0}, "lowest_empty_state_shares": {"O": 0.4, "Si": 0.0, "Hf": 0.6, "Be": 0.01, "Th": 0.0}, "threshold_shift_V": -0.005, "largest_force_left_eV_per_angstrom": 0.109, "dopants": {"Be": {"effective_coordination_number": 2.92, "oxygen_bond_angstrom": 1.573, "share_of_its_oxygens_on_Si": 0.41, "share_of_its_oxygens_on_Hf": 0.71}, "Th": {"effective_coordination_number": 6.5, "oxygen_bond_angstrom": 2.371, "share_of_its_oxygens_on_Si": 0.4, "share_of_its_oxygens_on_Hf": 0.73}}, "Si_O_Si_bridges": 41, "oxygens_on_one_Si": 14, "O_O_bonds": 0}, "structure_from_the_learned_potentials": {"cell_angstrom": [10.5, 10.5, 28.0], "elements": "O O Si O O Si O Si Si O O O Si O O O O O O O O O O Si O O O O O Si Si O Si Si O O O O Si O O O O Si Si O Si Si Si O O Si Si O Si O O O Si O O O Si O Si O O Si O O O Si O O Hf O O O Hf O Hf O O O O O O Hf O O Hf O O O O O Hf O Hf O Hf O Hf O Hf Hf O Hf Hf Hf O Hf O O Hf O O Hf O Hf O Hf O O O O O O O O Hf Hf O Hf O O O O Hf O Hf O O O O O O O O Be Be O O Th O Be Th O Be O Be Be", "tags": "101110010000011110111100011001100101111000100010100000101101001000011010121221211211122112111121122211222212222121212122112212211112111222211212111111111111111111", "positions_angstrom": [[6.26, 7.187, 10.929], [4.267, 9.809, 8.725], [2.355, 1.133, 11.794], [0.01, 3.118, 13.45], [0.872, 1.763, 11.532], [1.011, 0.326, 6.678], [6.202, 9.382, 6.805], [7.72, 0.157, 11.931], [4.406, 6.244, 7.146], [1.91, 1.123, 5.576], [3.037, 5.492, 7.537], [6.726, 3.792, 5.117], [10.164, 8.204, 6.565], [1.117, 6.486, 9.923], [8.919, 3.164, 11.391], [2.146, 10.135, 12.543], [8.212, 4.116, 14.527], [7.624, 4.59, 7.535], [2.25, 8.889, 10.268], [6.751, 10.401, 13.143], [3.301, 1.912, 12.795], [2.891, 0.872, 10.282], [8.337, 10.475, 7.795], [10.288, 6.881, 9.106], [7.386, 8.302, 8.844], [2.014, 4.091, 9.342], [8.012, 9.258, 11.176], [5.408, 3.419, 7.399], [9.9, 5.67, 8.101], [2.262, 8.61, 11.876], [6.873, 6.147, 16.639], [10.489, 1.35, 7.383], [3.357, 1.663, 6.103], [2.141, 5.321, 10.434], [8.288, 2.269, 6.463], [1.482, 4.81, 11.885], [3.622, 5.897, 10.63], [3.048, 8.191, 14.826], [7.619, 7.876, 10.373], [9.252, 4.658, 5.613], [2.946, 2.609, 7.384], [0.332, 9.541, 5.952], [3.754, 7.93, 12.245], [2.288, 4.052, 7.712], [7.985, 3.82, 6.145], [8.599, 2.178, 9.099], [7.745, 2.657, 10.353], [4.647, 9.438, 7.184], [2.772, 10.102, 9.281], [0.233, 6.815, 5.93], [1.908, 10.267, 7.902], [6.268, 4.406, 8.388], [8.918, 1.454, 7.702], [4.84, 5.424, 5.781], [0.787, 4.604, 13.307], [10.433, 8.205, 8.179], [1.093, 7.86, 12.685], [6.645, 3.765, 9.847], [7.622, 9.087, 7.458], [9.057, 7.04, 10.225], [4.16, 0.255, 6.331], [5.475, 5.844, 8.355], [9.953, 2.174, 12.184], [4.175, 7.852, 6.937], [10.364, 5.351, 6.568], [8.543, 8.26, 6.406], [1.026, 4.237, 6.711], [4.19, 7.564, 13.868], [5.608, 8.232, 14.151], [4.233, 2.712, 5.187], [7.051, 1.344, 11.0], [5.255, 3.833, 5.802], [7.779, 9.442, 16.515], [6.707, 0.895, 22.823], [6.507, 2.546, 18.672], [6.71, 4.395, 22.833], [1.456, 0.893, 22.823], [10.363, 2.313, 17.215], [2.752, 9.636, 22.454], [10.498, 9.637, 17.151], [0.938, 2.585, 15.525], [9.477, 2.643, 21.064], [2.568, 1.003, 18.552], [10.293, 0.928, 15.114], [5.527, 7.026, 16.535], [9.149, 7.895, 22.875], [6.755, 6.142, 20.871], [1.211, 2.565, 18.679], [6.212, 4.705, 16.344], [6.752, 9.645, 20.866], [1.42, 6.28, 18.678], [8.484, 8.776, 18.835], [0.26, 7.937, 19.232], [5.435, 8.046, 19.147], [6.756, 2.652, 20.869], [0.19, 6.447, 17.161], [6.866, 3.039, 15.35], [1.504, 6.139, 20.871], [2.754, 2.639, 22.457], [6.708, 7.896, 22.824], [6.658, 9.609, 18.61], [8.155, 6.532, 15.677], [8.004, 9.642, 22.449], [4.224, 9.638, 21.064], [0.09, 0.893, 21.349], [8.004, 2.641, 22.453], [2.696, 9.469, 17.022], [8.004, 6.142, 22.456], [2.753, 6.137, 22.459], [0.089, 7.892, 21.35], [3.897, 7.889, 22.881], [3.9, 0.858, 16.94], [3.902, 4.388, 22.883], [9.156, 0.797, 12.461], [5.338, 7.89, 21.353], [0.62, 4.429, 19.237], [4.226, 6.14, 21.07], [6.298, 9.887, 14.98], [1.456, 7.889, 22.826], [0.093, 4.392, 21.354], [5.949, 4.432, 19.246], [1.496, 9.622, 18.717], [9.149, 0.89, 22.874], [9.476, 9.643, 21.058], [5.017, 3.115, 14.472], [3.897, 0.884, 22.876], [1.506, 2.649, 20.87], [2.714, 7.984, 19.072], [5.075, 2.468, 17.185], [10.178, 5.761, 13.745], [4.073, 7.956, 17.59], [5.343, 4.392, 21.357], [7.812, 2.692, 17.19], [8.898, 0.852, 16.696], [8.068, 0.71, 18.715], [4.229, 2.642, 21.07], [1.502, 9.64, 20.867], [9.152, 4.39, 22.877], [5.338, 0.89, 21.351], [5.24, 9.758, 17.051], [9.34, 7.874, 17.117], [1.46, 4.392, 22.832], [5.516, 0.821, 19.211], [9.477, 6.142, 21.067], [2.37, 1.256, 15.565], [3.088, 6.114, 17.43], [0.068, 0.637, 19.304], [7.524, 1.132, 15.269], [7.58, 6.31, 18.099], [6.81, 5.741, 19.319], [4.752, 6.849, 11.049], [2.197, 3.352, 17.09], [4.176, 5.969, 14.049], [1.318, 9.63, 15.004], [10.205, 8.125, 14.96], [4.308, 1.818, 13.95], [3.878, 4.688, 15.8], [4.691, 0.61, 14.94], [8.816, 5.48, 14.658], [1.757, 4.332, 14.597], [9.13, 10.145, 19.368], [0.1, 7.288, 13.725]]}, "structure_after_r2SCAN": {"cell_angstrom": [10.5, 10.5, 28.0], "elements": "O O Si O O Si O Si Si O O O Si O O O O O O O O O O Si O O O O O Si Si O Si Si O O O O Si O O O O Si Si O Si Si Si O O Si Si O Si O O O Si O O O Si O Si O O Si O O O Si O O Hf O O O Hf O Hf O O O O O O Hf O O Hf O O O O O Hf O Hf O Hf O Hf O Hf Hf O Hf Hf Hf O Hf O O Hf O O Hf O Hf O Hf O O O O O O O O Hf Hf O Hf O O O O Hf O Hf O O O O O O O O Be Be O O Th O Be Th O Be O Be Be", "tags": "101110010000011110111100011001100101111000100010100000101101001000011010121221211211122112111121122211222212222121212122112212211112111222211212111111111111111111", "positions_angstrom": [[6.313, 7.213, 10.954], [4.267, 9.809, 8.725], [2.359, 1.27, 11.695], [0.003, 3.266, 13.358], [0.867, 1.875, 11.451], [1.011, 0.326, 6.678], [6.202, 9.382, 6.805], [7.762, 0.209, 11.838], [4.406, 6.244, 7.146], [1.91, 1.123, 5.576], [3.037, 5.492, 7.537], [6.726, 3.792, 5.117], [10.164, 8.204, 6.565], [1.162, 6.536, 9.86], [8.905, 3.261, 11.338], [2.176, 10.283, 12.477], [8.133, 4.306, 14.268], [7.624, 4.59, 7.535], [2.211, 8.971, 10.235], [6.778, 10.423, 13.022], [3.292, 2.098, 12.657], [2.899, 0.959, 10.199], [8.337, 10.475, 7.795], [10.288, 6.881, 9.106], [7.386, 8.302, 8.844], [2.036, 4.107, 9.342], [8.093, 9.31, 11.104], [5.408, 3.419, 7.399], [9.9, 5.67, 8.101], [2.266, 8.743, 11.835], [6.859, 6.322, 16.462], [10.489, 1.35, 7.383], [3.357, 1.663, 6.103], [2.181, 5.379, 10.383], [8.288, 2.269, 6.463], [1.497, 4.915, 11.824], [3.658, 5.956, 10.594], [3.058, 8.269, 14.808], [7.659, 7.903, 10.369], [9.252, 4.658, 5.613], [2.946, 2.609, 7.384], [0.332, 9.541, 5.952], [3.739, 8.069, 12.198], [2.288, 4.052, 7.712], [7.985, 3.82, 6.145], [8.599, 2.178, 9.099], [7.739, 2.704, 10.326], [4.647, 9.438, 7.184], [2.78, 10.152, 9.258], [0.233, 6.815, 5.93], [1.908, 10.267, 7.902], [6.268, 4.406, 8.388], [8.918, 1.454, 7.702], [4.84, 5.424, 5.781], [0.752, 4.769, 13.215], [10.433, 8.205, 8.179], [1.088, 8.031, 12.654], [6.631, 3.803, 9.851], [7.622, 9.087, 7.458], [9.079, 7.043, 10.233], [4.16, 0.255, 6.331], [5.475, 5.844, 8.355], [9.953, 2.282, 12.113], [4.175, 7.852, 6.937], [10.364, 5.351, 6.568], [8.543, 8.26, 6.406], [1.026, 4.237, 6.711], [4.188, 7.689, 13.798], [5.592, 8.378, 14.079], [4.233, 2.712, 5.187], [7.04, 1.394, 10.955], [5.255, 3.833, 5.802], [7.758, 9.632, 16.351], [6.694, 1.127, 22.628], [6.502, 2.763, 18.463], [6.698, 4.626, 22.638], [1.443, 1.125, 22.629], [10.342, 2.509, 17.037], [2.739, 9.867, 22.26], [10.493, 9.835, 16.971], [0.939, 2.755, 15.374], [9.465, 2.874, 20.869], [2.538, 1.209, 18.39], [10.298, 1.099, 14.946], [5.496, 7.17, 16.408], [9.136, 8.126, 22.681], [6.743, 6.373, 20.677], [1.183, 2.779, 18.495], [6.23, 4.868, 16.178], [6.739, 9.876, 20.671], [1.391, 6.49, 18.49], [8.479, 9.014, 18.658], [0.242, 8.151, 19.049], [5.423, 8.243, 18.966], [6.744, 2.883, 20.675], [0.174, 6.652, 16.973], [6.838, 3.218, 15.139], [1.491, 6.371, 20.677], [2.741, 2.87, 22.263], [6.695, 8.128, 22.63], [6.642, 9.812, 18.445], [8.116, 6.703, 15.478], [7.991, 9.873, 22.255], [4.211, 9.869, 20.869], [0.077, 1.124, 21.155], [7.992, 2.872, 22.259], [2.681, 9.696, 16.856], [7.992, 6.373, 22.262], [2.74, 6.368, 22.264], [0.076, 8.123, 21.156], [3.885, 8.12, 22.687], [3.89, 1.056, 16.79], [3.889, 4.619, 22.689], [9.178, 0.887, 12.368], [5.326, 8.121, 21.159], [0.587, 4.647, 19.048], [4.214, 6.371, 20.876], [6.276, 10.054, 14.856], [1.443, 8.12, 22.632], [0.08, 4.624, 21.159], [5.945, 4.664, 19.046], [1.472, 9.838, 18.534], [9.136, 1.121, 22.68], [9.463, 9.875, 20.864], [4.978, 3.298, 14.316], [3.884, 1.115, 22.682], [1.494, 2.88, 20.676], [2.695, 8.204, 18.892], [5.064, 2.677, 16.998], [10.136, 5.931, 13.604], [4.034, 8.149, 17.398], [5.33, 4.623, 21.163], [7.803, 2.877, 16.975], [8.882, 1.046, 16.495], [8.041, 0.938, 18.538], [4.216, 2.873, 20.876], [1.49, 9.872, 20.673], [9.139, 4.622, 22.683], [5.325, 1.121, 21.157], [5.22, 9.952, 16.897], [9.305, 8.063, 16.933], [1.447, 4.623, 22.637], [5.497, 1.048, 19.017], [9.464, 6.374, 20.873], [2.363, 1.429, 15.4], [3.054, 6.305, 17.282], [0.032, 0.852, 19.112], [7.511, 1.313, 15.068], [7.585, 6.53, 17.911], [6.789, 5.981, 19.128], [4.818, 6.854, 11.007], [2.206, 3.527, 16.939], [4.219, 6.093, 13.908], [1.312, 9.788, 14.882], [10.141, 8.324, 14.832], [4.286, 1.994, 13.813], [3.878, 4.856, 15.683], [4.684, 0.791, 14.787], [8.746, 5.657, 14.445], [1.714, 4.543, 14.512], [9.108, 10.389, 19.17], [0.048, 7.457, 13.633]]}, "run_times": ["melt and quench of 2 cells with the learned potential PET-MAD, 64 runs (162 atoms): 2,350 to 7,315 s each on 4 vCPUs (AMD EPYC, Intel Xeon).", "r²SCAN relaxation, 128 runs (162 atoms): 141 to 1,270 s each on 16 vCPUs (AMD EPYC, Intel Xeon).", "HSE06 single point, 4 runs (162 atoms): 645 to 1,052 s each on 16 vCPUs (AMD EPYC, Intel Xeon)."]}